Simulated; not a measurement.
{"formula": "Ta3MnFe8", "space_group": "R3m", "property": "magnetocrystalline anisotropy and orbital moments", "method": {"name": "r²SCAN with spin–orbit coupling, in the projected form, by second variation, summed by tetrahedra, without the spins' canting", "program": "dft", "known_error": "On 20 ferromagnetic metals in our tests, given their measured structures and orders, it had the measured easy direction for 16 and the anisotropy constant within a factor of two for 10, but another order can reverse its sign. r²SCAN has no unique form for spins that can tilt. On 60 random magnets with small cells, in the DFT code but with smearing, older PAW data and coarser k-meshes, the spin–orbit part in its multicollinear form, which we trust less, differed from the projected form's by a median of 21%, and had the other sign for 6."}, "notes": ["The anisotropy field is 2K/M, the magnetic hardness is √(K/μ₀M²), and the bound on the energy product is for a coercivity as large as that field.", "With so heavy an element, second variation can be a third off a self-consistent result.", "The anisotropy is for 0 K, and includes the dipolar energy. We haven't tested the orbital moments against measurements.", "An element's sites are numbered as they come in the structure.", "The remaining notes are on the crystal's structure and ground state.", "r²SCAN can give a metal moments that are too large, or that the real one lacks, and can choose the wrong order."], "values": {"anisotropy_constant_MJ_per_m3": 2.5, "anisotropy_energy_meV_per_magnetic_atom": 0.28, "easy_axis": "c", "direction_is_clear_of_the_k_point_error": true, "anisotropy_field_T": 4.3, "magnetic_hardness_parameter": 1.22, "bound_on_the_energy_product_kJ_per_m3": 420, "spin_magnetisation_T": 1.45, "orbital_moments_μB": {"spins along c": {"Ta1": -0.025, "Ta2": -0.013, "Ta3": -0.022, "Mn": -0.004, "Fe1": 0.064, "Fe2": 0.083, "Fe3": 0.052, "Fe4": 0.042}, "spins along a": {"Ta1": -0.031, "Ta2": -0.016, "Ta3": -0.022, "Mn": -0.006, "Fe1": 0.042, "Fe2": 0.047, "Fe3": 0.061, "Fe4": 0.055}}}, "structure": {"cell": {"a": 4.819, "c": 23.648}, "sites": [["Ta", "3a", 0, 0, 0], ["Ta", "3a", 0, 0, 0.1269], ["Ta", "3a", 0, 0, 0.5065], ["Mn", "3a", 0, 0, 0.6282], ["Fe", "3a", 0, 0, 0.3152], ["Fe", "3a", 0, 0, 0.8151], ["Fe", "9b", 0.1667, 0.8333, 0.3985], ["Fe", "9b", 0.1671, 0.8329, 0.8987]], "relaxed_in": "r²SCAN", "starting_structure": "a calculated one from the Alexandria database"}, "ground_state": {"method": "r²SCAN", "program": "dft", "energy_above_hull_meV_per_atom": 0, "magnetic_order": "ferrimagnetic"}, "notes_on_the_results": {"notes": ["Spin–orbit coupling is added to the collinear state by second variation. In r²SCAN the spin moments within atomic spheres are Ta1 −0.65, Ta2 −0.45, Ta3 −0.53, Mn 3.64, Fe1 2.46, Fe2 2.45, Fe3 2.40, Fe4 2.45 μB. The magnetic atoms are taken to be those of Mn, Fe1, Fe2, Fe3 and Fe4.", "The easy axis is c. Spins at right angles to it, along a, cost 0.275 meV per magnetic atom more, so K = 2.50 MJ/m³, to within about 0.11 from the k-points and how they are summed.", "In meV per magnetic atom, the energy along a less that along c is made of +0.255 from spin–orbit coupling in second variation with smearing, +0.023 from removing the smearing and −0.003 from the dipolar fields between the atoms (without a sample's shape). Half the change in each element's spin–orbit energy is Ta +0.179, Mn +0.006, Fe +0.051. That splits what two elements cause together equally between them, and would add up to the first part if second order were exact.", "Orbital moments are means over a site's atoms, projected on orthogonalised (Löwdin) atomic orbitals, in second variation, and positive where parallel to the atom's spin.", "The dipolar part is summed over the spin density of the run without spin–orbit coupling. It leaves out each atom's field on itself, taking an atom to be all the points that lie nearest to it.", "In its projected form, r²SCAN sees the spin density only along the direction that is being tested, so a tilt of the spins away from that direction has no exchange field. Symmetry lets the spins cant when they lie along some of these directions. The projected form leaves out the energy of that canting, which can exceed the whole anisotropy, and reverse its sign.", "The finest k-mesh has 2,048 points. The directions' energies are summed on it by tetrahedra, which have no smearing but converge more slowly with the k-mesh. The density, the spin and orbital moments and the elements' shares have a Gaussian smearing of 0.1 eV. The PAW data and the cutoff, of 561 eV, are the defaults of the DFT code."]}, "run_times": {"this_property": ["r²SCAN single point (12 atoms, 256 k-points, spin-polarised): 89 s on 4 vCPUs (Intel Xeon).", "NumPy and SciPy, dipolar sum over the spin density: 14 s on 4 vCPUs (Intel Xeon).", "r²SCAN single point with force-theorem magnetic anisotropy, continued from the converged state (12 atoms, 256 k-points, 2,048-point k-mesh for the non-self-consistent bands, spin-polarised): 21 min on 4 vCPUs (Intel Xeon).", "Together these used 90 vCPU-minutes."]}}